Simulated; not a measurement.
{"formula": "TaMo2O8", "space_group": "Cm", "property": "quasiparticle band gap", "method": {"name": "G₀W₀ from r²SCAN, without phonons or spin–orbit coupling, but for the values that name the coupling", "program": "VASP 6.6.1", "known_error": "We have no test on such magnets, and in our tests on 16 magnetic insulators of 3d metals, G₀W₀ from r²SCAN missed the measured gap, mostly an optical one, by 0.35 eV on average and by 1.1 at worst, and was usually too narrow."}, "notes": ["The d orbitals of Mo are filled as in the ground state, but neither r²SCAN nor G₀W₀ has a U.", "Whether the gap is direct is judged in the zone of the magnetic cell, which is twice as large as the crystal's primitive cell and folds its bands.", "VASP gives the quasiparticle levels, in the ground state's magnetic order, and our own scripts extrapolate them in k-points and basis and interpolate them between k-points.", "The remaining notes are on the crystal's structure and ground state.", "The gap in r²SCAN+U may be too narrow, but a U on Mo or W can also open a gap in a crystal that is really a metal.", "r²SCAN+U can choose the wrong magnetic order, or give one to a crystal that really has none.", "A U can give moments to a compound with one d electron that really has none, as it does the metal SrVO₃, and VO₂, whose ions really pair."], "values": {"band_gap_eV": 1.89, "gap_type": "indirect", "least_direct_gap_eV": 2.1, "numerical_error_eV": 0.16, "band_gap_with_spin_orbit_eV": 1.86, "band_gap_in_r²SCAN_eV": 0.81, "quasiparticle_weight_at_valence_top": 0.7, "quasiparticle_weight_at_conduction_bottom": 0.73}, "structure": {"cell": {"a": 9.423, "b": 5.896, "c": 6.397, "beta": 96.24}, "sites": [["Ta", "2a", 0, 0, 0], ["Mo", "2a", 0.3617, 0, 0.3067], ["Mo", "2a", 0.6281, 0, 0.7107], ["O", "2a", 0.175, 0, 0.2404], ["O", "2a", 0.4055, 0, 0.5822], ["O", "2a", 0.6746, 0, 0.463], ["O", "2a", 0.8196, 0, 0.8572], ["O", "4b", 0.0837, 0.2287, 0.8494], ["O", "4b", 0.4309, 0.2476, 0.1986]], "relaxed_in": "r²SCAN+U (U = 2.7 eV on Mo)", "starting_structure": "a calculated one from the Alexandria database"}, "ground_state": {"method": "r²SCAN+U", "program": "our DFT code", "energy_above_hull_meV_per_atom": 44, "band_gap_eV": 1.67, "band_gap_with_spin_orbit_eV": 1.66, "magnetic_order": "antiferromagnetic"}, "notes_on_the_results": {"notes": ["In r²SCAN+U the conduction-band bottom lies elsewhere.", "By their charge within the atoms' spheres, the states at the top are 53% Mo d and 22% O p, and those at the bottom 49% Mo d, 18% Ta d and 12% O p. In these runs r²SCAN's own gap is 0.81 eV, and these two states lie 0.87 eV apart in it. The electrons' permittivity ε∞, in the RPA on r²SCAN's orbitals, is 4.9 on the finest mesh, and 4.5 on the one before. The quasiparticles' weights Z are 0.70 at the top and 0.73 at the bottom.", "Convergence: meshes of 2 and 8 k-points, with the screening and the empty bands cut off at 100 eV, put the two edge states 1.83 eV apart. Extrapolating the mesh changes that by 0.00 eV, and extrapolating the basis by +0.05 eV. These steps are numerical, and only their sum is G₀W₀'s gap. The basis's effect was found on a coarse mesh, in the chemical cell with parallel spins, with cutoffs of up to 330 eV, and carried to these states by a fit on their orbitals. The gap's numerical error is about ±0.16 eV, mostly from the basis.", "With spin–orbit coupling and the spins along c, the gap is 1.86 eV. The shifts are those of like states in self-consistent r²SCAN+U, at the edges' k-points and others near them in energy. That run has a U of 4 eV, starts from the collinear filling of the d orbitals, and tries no other."]}, "run_times": {"this_property": ["VASP, G₀W₀@r²SCAN quasiparticle energies with ground states in r²SCAN+U and r²SCAN, 2 runs (100 eV screening cutoff, spin-polarised): 3.9 min (11 atoms, 3 k-points, 448 bands) and 12 min (22 atoms, 2 k-points, 896 bands) on 16 vCPUs (AMD EPYC).", "VASP, G₀W₀@r²SCAN quasiparticle energies with ground states in r²SCAN+U and r²SCAN, 3 runs (spin-polarised): from 17 min (11 atoms, 3 k-points, 1,728 bands, 260 eV screening cutoff) to 46 min (22 atoms, 2×2×2 k-mesh, 896 bands, 100 eV screening cutoff) on 32 vCPUs (AMD EPYC), summing to 99 min.", "VASP, r²SCAN+U band energies with and without spin–orbit coupling, including ground states in r²SCAN+U and r²SCAN (22 atoms, 2 k-points, spin-polarised): 24 min on 16 vCPUs (AMD EPYC).", "Together these used 64 vCPU-hours."]}}